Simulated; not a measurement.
{"kind": "the pinning of a ferroelectric domain wall by a point defect", "material": "Hf₀.₅Zr₀.₅O₂ (ordered, in planes that alternate along c)", "phase": "the polar orthorhombic phase (Pca2₁), with its long axis a, its polar and spacer layers of oxygen stacked along b, and its polar axis c. Its non-polar parent is taken as the cubic fluorite", "condition": "on its own relaxed lattice", "wall": "180° wall on (010), with the tetragonal pattern reversed and the polar layers in register, which is locally Pbca", "domains": "B is A under the operation (a,b,−c) about a cation's site of the cubic fluorite. The tetragonal pattern is the oxygen columns' alternating shift along a.", "route": "As the wall moves, the threefold oxygens pass through the cations' plane, into the next tetrahedron along c. A layer that is half switched shears towards the monoclinic phase, and isn't counted as a form of this wall.", "defect": "La in place of Hf paired with a vacancy of O, with a charge of +1", "site": "at (0, 0, 0) and (−0.25, −0.25, −0.25) of the non-polar parent's cell. The oxygen's site has 3 cation neighbours in A and 3 in B", "method": "Plane-wave PAW DFT at 0 K, with no applied field and no zero-point energy, in our DFT code, whose builds are named with the runs below. The main method is r²SCAN+rVV10, on whose forces the structures were relaxed. The periodic cell has 168 sites and two walls, and is 35 Å long. Its vectors are held at the clean cell's, midway through a step. The defect repeats every 7.3 Å along the wall, one to 53 Å², and every energy is for that area. A uniform background balances its charge, with no correction. Its images make a charged sheet, whose field can attract a wall that is more polarisable than a domain. One wall was put at 4 places, 5.0 Å apart. At each, the defect began on its own site, wherever the switching had carried that, and its diffusion wasn't searched. Deep in a domain the defect lies 12.0 Å or more from either wall. Each time DFT relaxed it, the learned potential PET-MAD then relaxed 11 shaken copies, and DFT tried the lowest other forms that it found, and those from the wall's other places, if any. PET-MAD also relaxed up to 23 starts each time with one nearby oxygen moved by about 1 Å. DFT tried up to three low forms from those, and any like forms from the other places, short of a hop, which lowered none of the structures. Switching carries one part of the defect along, and a wall that leaves it behind wasn't calculated. A wall's stated distance leaves out any slide or lean of under a fifth of a step. At its lowest place, the host's moves and any empty site count from a clean cell whose wall lies only about there, which can shift them by 0.1 Å or more. A climbing elastic band joins each place to the next. It began on the clean wall's path, and on another too where PET-MAD found a lower one from other orders of the moving rows. The values in r²SCAN, PBEsol, LDA and HSE06 are single points on the main method's structures, stretched to each one's own lattice, which tend to agree better than separate relaxations would. Our DFT code's energies are on a shifted 2×2×1 k-mesh, at a cutoff of 540 eV (510 in HSE06). Its search for lower electronic states was on for each of those points, which were closed shells, without spin.", "numerical_checks": "For 55 cases in AlN, GaN and ZnO, a cell of 1.5 or 2 times the area, with longer columns, changed 54 bindings by 0.012 eV on average (7% of their mean size, and 0.15 eV at most, though some under 0.04 eV rose by half or more), and one by 0.22 eV, or 46% (GaN's N vacancy with a charge of +3, which took another form in the wider cell). But the barrier through the defect, less the clean wall's, fell in 46 of the 47 that have one, on average by about 100% of its mean size, and in nine enough to change its sign. For three defects in PbTiO₃, at 2.25 times the area, those two changes were 27% and 87%. For six at HfO₂'s Pbca wall, at twice the area, they were 7% and 104%, and for a charged vacancy the second changed sign. At another of HfO₂'s (010) walls three bindings fell by 8 to 38%, most for a charged vacancy that had held the wall partway through a step. So barriers, and such bindings, hold only for the cell that is named. Other walls of fluorites, and the niobates, hadn't been compared so. In 16 cases VASP's bindings on the same structures differed by 4% on average. Three times as many shaken copies changed none of 15 defects in AlN, HfO₂ and PbTiO₃ by over 1 meV, but shakes can miss a lower form altogether. Only fluorites can have had such starts, and the method says if they did. ", "series": ["The 180° wall on (010), with the tetragonal pattern reversed and the polar layers in register, which is locally Pbca, moving so that the threefold oxygens pass through the cations' plane, into the next tetrahedron along c, in Hf₀.₅Zr₀.₅O₂ (ordered, in planes that alternate along c), on its own relaxed lattice, with a defect at (0, 0, 0) and (−0.25, −0.25, −0.25) of the non-polar parent's cell, in a supercell of 168 sites, changing the defect", "The 180° wall on (010), with the tetragonal pattern reversed and the polar layers in register, which is locally Pbca, moving so that the threefold oxygens pass through the cations' plane, into the next tetrahedron along c, with La in place of a cation paired with a vacancy of O, with a charge of +1, at (0, 0, 0) and (−0.25, −0.25, −0.25) of the non-polar parent's cell, in a supercell of 168 sites, changing the crystal"], "lab_check": "No measured wall energy, barrier or binding energy was found for HfO₂ or ZrO₂, so these values are unchecked. Of the first twelve 180° walls calculated in Hf₀.₅Zr₀.₅O₂, the main method's lowest is the one that is locally Pbca, which is the one that has been imaged (PMC8814215). That is a weak test, since earlier calculations agree. A preprint's line scans find more La at two of HfO₂'s walls than in the domains (arXiv:2603.15041), and our mark, set beforehand, was that La paired with a vacancy binds by over 0.05 eV at more than half of the walls. It does so at four of the six that were calculated, one of them by only 0.07 eV, and the other two give no binding, since the vacancy hops. That too is weak, as it tests only a sign, and our rule for telling a hop was settled after those runs.", "frame": "The wall lies in the xy plane, with the domain A above it and B below, and a step moves it upwards, so that B grows. From the non-polar parent, A's cations are shifted against its anions towards +x, and B's towards −x, and at a 90° wall both towards +z as well. A row is a line of atoms along x.", "meanings": "The binding energy is how far the lowest of the wall's places lies below the defect deep in the domain that it prefers. It's about zero or negative for a defect that repels the wall. It's counted from the named site, and another may be far lower even in a domain. The highest climb is the largest rise from any place to a later one as the wall passes, where steps beyond those calculated are taken to have the clean barrier.", "binding_energy_eV": {"r²SCAN+rVV10": -0.02, "r²SCAN": -0.02, "PBEsol": -0.019, "LDA": -0.018, "HSE06": -0.021}, "energy_deep_in_B_less_that_deep_in_A_eV": {"r²SCAN+rVV10": -1.326, "r²SCAN": -1.283, "PBEsol": -1.195, "LDA": -1.313, "HSE06": -1.3}, "clean_wall's_barrier_eV": {"r²SCAN+rVV10": 0.743, "r²SCAN": 0.774, "PBEsol": 0.729, "LDA": 0.766, "HSE06": 0.849}, "barrier_of_the_step_through_the_defect_upwards_and_downwards_eV": {"r²SCAN+rVV10": [0.638, 1.849], "r²SCAN": [0.677, 1.859], "PBEsol": [0.612, 1.714], "LDA": [0.584, 1.789], "HSE06": [0.731, 1.948]}, "highest_climb_to_pass_the_defect_upwards_and_downwards_eV": {"r²SCAN+rVV10": [0.854, 2.069], "r²SCAN": [0.892, 2.064], "PBEsol": [0.83, 1.924], "LDA": [0.855, 2.079], "HSE06": [0.972, 2.156]}, "agreement": "The methods agree on the sign of the defect's binding energy to the wall, and span 14% of the largest value. The methods agree on the sign of the barrier of the step through the defect, as the mean of its two directions, less the clean wall's, and span 16% of the largest value. The methods agree on the sign of the highest climb to pass the defect, in the harder direction, less the clean wall's barrier, and span 10% of the largest value.", "as_the_wall_passes": {"states": ["defect deep in A", "wall 8.2 Å below the pair's middle", "top of band 1", "wall 3.2 Å below the pair's middle", "top of band 2", "wall 1.9 Å above the pair's middle", "top of band 3", "wall 6.9 Å above the pair's middle", "defect deep in B"], "energies_eV": {"r²SCAN+rVV10": [0.0, 0.006, 0.739, -0.026, 0.612, -1.237, -0.383, -1.306, -1.326], "r²SCAN": [0.0, 0.008, 0.781, -0.032, 0.645, -1.214, -0.322, -1.263, -1.283], "PBEsol": [0.0, 0.007, 0.716, -0.021, 0.591, -1.124, -0.294, -1.176, -1.195], "LDA": [0.0, 0.006, 0.73, -0.018, 0.566, -1.223, -0.368, -1.295, -1.313], "HSE06": [0.0, 0.009, 0.856, -0.034, 0.697, -1.251, -0.279, -1.28, -1.3]}}, "in_r²SCAN+rVV10": {"clean_wall_energy_mJ_per_m2": -31, "single_domain": {"lattice_Å": {"a": 5.251, "b": 5.039, "c": 5.063}, "change_of_polarisation_as_the_wall_passes_by_Berry_phases_µC_per_cm2": 134.4}, "deep_in_A": {"La in place of Hf": {"distances_to_the_nearest_counter_ions_Å": [2.23, 2.31, 2.38, 2.39, 2.4, 2.44, 2.45, 3.38], "Bader_charge": 2.14}, "a vacancy of O": {"distances_of_the_nearest_counter_ions_from_the_empty_site_Å": [2.33, 2.38, 2.38, 3.22]}, "from_the_first_part_to_the_second_Å": [-1.84, -2.05, -1.67], "furthest_move_of_a_host_atom": "O, by 0.32 Å"}, "deep_in_B": {"La in place of Hf": {"distances_to_the_nearest_counter_ions_Å": [2.32, 2.39, 2.41, 2.42, 2.44, 2.47, 2.51, 2.58], "Bader_charge": 2.15}, "a vacancy of O": {"distances_of_the_nearest_counter_ions_from_the_empty_site_Å": [2.18, 2.29, 2.41, 3.25]}, "from_the_first_part_to_the_second_Å": [1.8, 3.25, -1.59], "furthest_move_of_a_host_atom": "O, by 1.05 Å"}, "at_the_lowest_of_the_wall's_places": {"La in place of Hf": {"distances_to_the_nearest_counter_ions_Å": [2.32, 2.39, 2.41, 2.42, 2.44, 2.47, 2.5, 2.59], "Bader_charge": 2.15}, "a vacancy of O": {"distances_of_the_nearest_counter_ions_from_the_empty_site_Å": [2.18, 2.29, 2.41, 3.26]}, "from_the_first_part_to_the_second_Å": [1.81, 3.25, -1.59], "furthest_move_of_a_host_atom": "O, by 1.05 Å"}}, "from_the_last_filled_level_to_the_first_empty_one_on_the_k-mesh_deep_in_A_deep_in_B_and_at_the_lowest_place_eV": {"about": "The charged sheet bends the bands across this cell, which can narrow these by 1 eV or more, and in a squat cell its images can widen them. So they're neither the crystal's gap nor a lone defect's level.", "r²SCAN+rVV10": [3.42, 4.11, 4.08], "HSE06": [4.47, 5.18, 5.16], "with_the_walls_and_no_defect": {"r²SCAN+rVV10": 4.6, "HSE06": 5.72}}, "structure_in_r²SCAN+rVV10": {"about": "The atoms within 3.9 Å of the first-named part of the defect at the lowest of the wall's places, in Å from it.", "atoms": ["La 0.000 0.000 0.000", "O 1.360 -1.398 1.259", "O -1.349 1.238 1.541", "O -1.237 -1.587 1.324", "O 1.334 1.321 1.522", "O -1.192 1.716 -1.257", "O 1.628 1.330 -1.288", "O -1.588 -1.325 -1.413", "O 1.444 -1.633 -1.394", "Zr -2.623 2.367 0.205", "Hf -0.107 -2.481 -2.566", "Zr -2.515 -0.266 2.545", "Zr 2.682 2.393 0.217", "Zr -2.510 0.067 -2.589", "Zr 2.536 -0.120 -2.574", "O -3.437 0.655 -0.913", "Zr 2.557 -0.263 2.570", "Hf 0.061 -2.559 2.606", "Hf 0.016 2.673 2.494", "O -0.644 -0.759 3.520", "Zr -2.381 -2.858 0.217", "O -0.722 -3.562 -0.908", "Zr 2.439 -2.884 0.205", "Hf -0.119 2.680 -2.684"]}, "run_times": ["r²SCAN+rVV10 relaxation of the unit cell in our DFT code, with starts or steps proposed by the learned potential PET-MAD, and its Berry phases (12 atoms): 55 s on 8 vCPUs (AMD EPYC).", "r²SCAN+rVV10 relaxations and elastic bands of a clean wall in our DFT code, with starts or steps proposed by the learned potential PET-MAD (84 atoms): 2,424 s on 8 vCPUs (AMD EPYC).", "r²SCAN+rVV10 single points in our DFT code, with a search for lower electronic states (84 atoms): 437 s on 8 vCPUs (AMD EPYC).", "r²SCAN+rVV10 relaxations and elastic bands of the clean wall in the defect's cell, in our DFT code, with starts or steps proposed by the learned potential PET-MAD (168 atoms): 2,375 s on 16 vCPUs (AMD EPYC).", "r²SCAN+rVV10 relaxations of the defect with the wall at one place, in our DFT code, with starts or steps proposed by the learned potential PET-MAD, 6 runs (167 atoms): 182 to 306 s each on 16 vCPUs (AMD EPYC).", "r²SCAN+rVV10 relaxations in our DFT code, where the defect's forms at the wall's places differed, from each other's, 2 runs (167 atoms): 771 to 1,832 s each on 16 vCPUs (AMD EPYC, Intel Xeon).", "a search by the learned potential PET-MAD for forms of the defect with one anion moved far, and r²SCAN+rVV10 relaxations in our DFT code of any low ones, 6 runs (167 atoms): 249 to 1,132 s each on 16 vCPUs (AMD EPYC, Intel Xeon).", "r²SCAN+rVV10 elastic bands of one step of the wall, in our DFT code, with starts or steps proposed by the learned potential PET-MAD, 3 runs (167 atoms): 1,462 to 4,527 s each on 16 vCPUs (AMD EPYC, Intel Xeon 6975P-C).", "r²SCAN+rVV10 single points in our DFT code, with a search for lower electronic states, 2 runs (167 to 168 atoms): 890 to 1,565 s each on 16 vCPUs (AMD EPYC).", "r²SCAN relaxation of the unit cell in our DFT code, with starts or steps proposed by the learned potential PET-MAD, and its Berry phases (12 atoms): 61 s on 8 vCPUs (AMD EPYC).", "r²SCAN single points in our DFT code, with a search for lower electronic states, 2 runs (167 to 168 atoms): 510 to 1,803 s each on 16 vCPUs (AMD EPYC, Intel Xeon).", "PBEsol relaxation of the unit cell in our DFT code, with starts or steps proposed by the learned potential PET-MAD, and its Berry phases (12 atoms): 62 s on 8 vCPUs (AMD EPYC).", "PBEsol single points in our DFT code, with a search for lower electronic states, 2 runs (167 to 168 atoms): 117 to 1,241 s each on 16 vCPUs (AMD EPYC, Intel Xeon).", "LDA relaxation of the unit cell in our DFT code, with starts or steps proposed by the learned potential PET-MAD, and its Berry phases (12 atoms): 55 s on 8 vCPUs (AMD EPYC).", "LDA single points in our DFT code, with a search for lower electronic states, 2 runs (167 to 168 atoms): 130 to 383 s each on 16 vCPUs (AMD EPYC).", "HSE06 relaxation of the unit cell in our DFT code, with starts or steps proposed by the learned potential PET-MAD (12 atoms): 60 s on 8 vCPUs (AMD EPYC).", "HSE06 single points in our DFT code, with a search for lower electronic states (168 atoms): 93 s on one H200.", "HSE06 single points in our DFT code, with a search for lower electronic states (167 atoms): 9,716 s on 16 vCPUs (AMD EPYC)."]}